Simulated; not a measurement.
{"formula": "C3H8CuN2O4", "space_group": "P2_1/c", "property": "orbital make-up of the electronic states", "method": {"name": "r²SCAN+rVV10, with Löwdin's projections of the states", "program": "our DFT code", "known_error": "In our tests on 61 crystals, our DFT code and VASP agreed within 0.05 eV on a centre and 1 point on a share nine times in ten, but another choice of orbitals often changes a share by 10 to 60% of itself, and typically moves a centre by 0.1 eV, or by 0.3 for an early metal's d and 0.7 for a metal's p."}, "notes": ["Our DFT code projects the states on free atoms' orbitals, made orthogonal by Löwdin's method, and our own script averages over energy, so counts and shares are approximate.", "A shell's centre is the mean energy of the middle 80% of its filled states, over all its element's atoms, and its marks are the means around their 10% and 90% points. Its count includes its share of the bonds, so a formally empty shell has one too.", "What a shell has below the lowest energy that is counted, as in the 2s bands of N, O and F, is left out, so its count can be short.", "Energies are from the valence-band top, and states are counted down to −12 eV. A shell may have gaps between its marks, so its centre is a mean and needn't be a level. Weight in a distant band can pull a mark far out, and the centre too.", "The shares of the highest filled and the lowest empty state are means over any states that are degenerate with them. Those within 0.3 eV can differ, since a flatter band nearby can outweigh that state.", "The rest of the states lies in shells that aren't named, such as most elements' outer s, or in no orbital, as between the atoms. Most metals' empty p shells aren't projected on, so their neighbours' counts and shares take in part of that weight.", "The remaining notes are on the crystal's structure and ground state.", "Without a U, the gap in r²SCAN+rVV10 of a compound with moments on an open d shell can be several times too narrow.", "r²SCAN+rVV10 can choose the wrong magnetic order, or give one to a crystal that really has none."], "values": {"filled_shells": {"N 2p": {"electrons_per_atom": 2.9, "centre_eV": -7.12, "lower_mark_eV": -9.4, "upper_mark_eV": -2.8}, "H 1s": {"electrons_per_atom": 0.6, "centre_eV": -5.66, "lower_mark_eV": -9.6, "upper_mark_eV": -2.5}, "Cu 3d": {"electrons_per_atom": 9.3, "centre_eV": -2.07, "lower_mark_eV": -4.4, "upper_mark_eV": -0.7}, "C 2p": {"electrons_per_atom": 2.8, "centre_eV": -5.49, "lower_mark_eV": -8.4, "upper_mark_eV": -2.9}, "O 2p": {"electrons_per_atom": 4.6, "centre_eV": -4.35, "lower_mark_eV": -9.3, "upper_mark_eV": -1.3}}, "shares_within_0.3_eV_of_the_valence_band_top_percent": {"Cu 3d": 36, "O 2p": 36, "N 2p": 13, "H 1s": 5, "C 2p": 4, "the rest": 6}, "shares_within_0.3_eV_of_the_conduction_band_bottom_percent": {"Cu 3d": 58, "O 2p": 24, "N 2p": 9, "H 1s": 3, "C 2p": 2, "the rest": 6}, "shares_of_the_highest_filled_state_percent": {"O 2p": 39, "Cu 3d": 34, "N 2p": 12, "H 1s": 5, "C 2p": 4, "the rest": 6}, "shares_of_the_lowest_empty_state_percent": {"Cu 3d": 58, "O 2p": 24, "N 2p": 8, "H 1s": 3, "C 2p": 1, "the rest": 6}}, "structure": {"cell": {"a": 8.67, "b": 7.92, "c": 9.18, "beta": 105.26}, "sites": [["N", "4e", 0.1702, 0.1148, 0.1694], ["N", "4e", 0.2052, 0.6176, 0.3254], ["H", "4e", 0.1791, 0.7425, 0.3306], ["H", "4e", 0.1964, 0.5638, 0.4241], ["H", "4e", 0.332, 0.0938, 0.5585], ["H", "4e", 0.3365, 0.5706, 0.9295], ["H", "4e", 0.349, 0.7175, 0.639], ["H", "4e", 0.3995, 0.0384, 0.8312], ["H", "4e", 0.4533, 0.6655, 0.4042], ["H", "4e", 0.4828, 0.1494, 0.334], ["Cu", "4e", 0.0309, 0.5238, 0.1646], ["C", "4e", 0.2999, 0.5391, 0.0323], ["C", "4e", 0.3705, 0.5956, 0.3137], ["C", "4e", 0.3897, 0.6516, 0.1613], ["O", "4e", 0.0955, 0.522, 0.6862], ["O", "4e", 0.1329, 0.5621, 0.0042], ["O", "4e", 0.1556, 0.2404, 0.2464], ["O", "4e", 0.2534, 0.1147, 0.0795]], "relaxed_in": "r²SCAN+rVV10", "starting_structure": "a measured one from the Crystallography Open Database"}, "ground_state": {"method": "r²SCAN+rVV10", "program": "our DFT code", "energy_above_hull_meV_per_atom": 406, "magnetic_order": "antiferromagnetic"}, "run_times": {"this_property": ["Our DFT code, r²SCAN+rVV10 single point with density of states (72 atoms, 36 k-points, 7×7×7 k-mesh for the density of states, spin-polarised): 8.2 min on 16 vCPUs (AMD EPYC)."]}}